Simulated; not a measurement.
{"formula": "Ba2Pd4GaSn3", "space_group": "P-4m2", "property": "plasma frequency and Fermi velocity", "method": {"name": "r²SCAN", "program": "The DFT code and BoltzTraP2 26.3.1", "known_error": "In our tests on 28 metals, its plasma frequencies missed the measured ones by 13% in the median and were mostly too high, most of all in the magnets Fe and FeSn, at 1.7 and 2.6 times the measured."}, "notes": ["BoltzTraP2 interpolated the bands from 576 irreducible k-points. The sums over the Fermi surface are at 300 K, without spin–orbit coupling. The plasma frequency is Drude's, unscreened. All electrons are taken to have one mean free path λ, which isn't calculated. Correlations that make electrons heavier are left out."], "structure": {"cell": {"a": 4.714, "c": 10.718}, "sites": [["Ba", "2g", 0, 0.5, 0.2516], ["Pd", "1a", 0, 0, 0], ["Pd", "1b", 0.5, 0.5, 0], ["Pd", "2g", 0, 0.5, 0.6211], ["Ga", "1c", 0.5, 0.5, 0.5], ["Sn", "1d", 0, 0, 0.5], ["Sn", "2g", 0, 0.5, 0.8791]], "relaxed_in": "r²SCAN", "starting_structure": "a calculated one from the Alexandria database"}, "values": {"plasma_frequency_eV": 4.09, "rms_fermi_velocity_1e5_m_per_s": 4.8, "resistivity_times_mean_free_path_1e-16_ohm_m2": 14.9, "lowest_plasma_frequency_eV": 3.13, "highest_plasma_frequency_eV": 4.49, "resistivity_times_mean_free_path_along_best_axis_1e-16_ohm_m2": 12.1, "resistivity_times_mean_free_path_along_worst_axis_1e-16_ohm_m2": 28.7}, "ground_state": {"method": "r²SCAN", "program": "dft", "energy_above_hull_meV_per_atom": 36, "magnetic_order": "none"}, "notes_on_the_results": {"notes": ["The plasma frequency is 4.49 eV in the ab plane and 3.13 along c, with a root mean square of 4.09. On their own k-mesh, these sums have 0.66 states per eV and atom at the Fermi level.", "The resistivity times λ is 12.1 × 10⁻¹⁶ Ω m² in the ab plane and 28.7 along c, with a harmonic mean of 14.9."]}, "run_times": {"this_property": ["r²SCAN single point with band energies (10 atoms, 196 k-points, bands at 40 k-points): 39 s on 4 vCPUs (AMD EPYC).", "r²SCAN single point with band energies, 6 runs (10 atoms, 196 k-points): from 18 s (bands at 98 k-points) to 46 s (bands at 320 k-points) on 16 vCPUs (AMD EPYC), summing to 3.4 min.", "BoltzTraP2, band interpolation and Boltzmann transport, 4 runs (10 atoms, 8 bands): from 5 s (40 irreducible k-points) to 6 s (576 irreducible k-points) on 4 vCPUs (Intel Xeon), summing to 21 s.", "Together these used 59 vCPU-minutes."]}}